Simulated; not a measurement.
{"material": "amorphous Hf₂Ta₂O₉ on Si", "family": "amorphous insulators on silicon, germanium and other cubic channels", "design": {"channel": "Si", "host": "Ta", "guest": "Hf", "share": 0.5, "nitrogen": 0}, "what": "one periodic stack of amorphous Hf₂Ta₂O₉ and Si(001), with two interfaces", "formula": "Hf16Ta16O88Si88", "method": "A stack is periodic, with two abrupt interfaces on Si(001), and has no native oxide, interlayer, hydrogen or fixed charge. The insulator has just enough extra anions to take the electrons of the faces' cut bonds. The insulator was melted and quenched between the faces by the learned potential PET-MAD, with every mass set to 25 u, under restraints that keep the channel whole, its back bonds free of anions, the anions apart and the film unpolarised. Then r²SCAN relaxed it for up to about eight steps at one k-point, with the channel's inner planes held, and lined up the two sides by the potentials at their atoms. The insulator's edges are medians over 6 cells of the glass alone, which PET-MAD quenched and r²SCAN relaxed. They are from PBE0 with 1/ε∞ of exact exchange, in one snapshot of PET-MAD's zero-point and 300 K vibrations. The channel's edges are HSE06's at r²SCAN's lattice, with the valence edge raised as spin–orbit coupling raises r²SCAN's. The code is our DFT code, but for the channel's lattice and spin–orbit shift and the glass's ε∞, which are VASP's.", "check_against_measurements": {"summary": "This method failed its check, against internal photoemission from one group on 12 channels and photoemission from seven groups on silicon. Between channels, a change in the insulator's conduction edge over the channel's valence edge was 0.68 eV off (root mean square), where 0.5 was allowed and predicting no change gives 0.70. A change of insulator was 0.69 eV off for electrons, against 0.64, and 0.87 for holes, against 0.92. Without silica, both were about twice as far off as predicting no change. Against internal photoemission, the conduction edges of insulators other than silica lay 0.5 eV too low on silicon, on average, and 0.5 eV too high on germanium. Barriers for holes were 0.7 eV too high on average, and Al₂O₃'s and HfO₂'s on silicon 0.9 to 2.3 eV too high. Nine of the alloy channels weren't compared, SiGe among them. The channel's gap, which the barrier for electrons subtracts, is unchecked, as are the density, the permittivity and the bonds.", "properties": {}}, "caveats": ["The potential feels no long-range field, and it sets where the ions near the interface end up, and so the interface's dipole. Melting eight pairs again in r²SCAN moved their mean barriers by up to 0.7 eV, and the standard errors leave that out.", "A stack has a gap if r²SCAN gives it over 0.3 eV at its one k-point. The others are averaged in, and the mean is unsound if they are the majority.", "By our own rule, a cell is partly crystallised if its cations' strongest Bragg peak is over half a perfect crystal's. Glassy ones have 0.15 to 0.4 of it, and some lie between.", "The hybrid's gaps of these glasses can miss those of real films by about 2 eV either way. Silica's is 9.9 eV against a measured 8.9 (Afanas'ev and Stesmans, 2000)."], "against_photoemission": "This very pair wasn't compared. In the check's Al₂Hf₂O₇ on Si, the insulator's conduction edge over the channel's valence edge is 0.76 eV below one group's measured value, and the barrier for holes is 1.77 eV above one group's measured value. In the check's HfO₂ on Si, the insulator's conduction edge over the channel's valence edge is 0.65 eV below the median of 3 series of measurements (whose values span 0.1 eV), and the barrier for holes is 1.12 eV above the median of 6 series of measurements (whose values span 0.6 eV). In the check's Hf₀.₇Si₀.₃O₂ on Si, the insulator's conduction edge over the channel's valence edge is 0.37 eV below the median of 2 series of measurements (whose values span 0.5 eV), and the barrier for holes is 1.20 eV above the median of 2 series of measurements (whose values span 0.6 eV). In the check's Hf₀.₉Si₀.₁O₂ on Si, the insulator's conduction edge over the channel's valence edge is 0.25 eV below one group's measured value, and the barrier for holes is 0.63 eV above one group's measured value. In the check's Ta₂O₅ on Si, the barrier for holes is 0.53 eV above one group's measured value. This design may miss by another amount.", "this_stack": {"electron_barrier_ev": 0.821, "hole_barrier_ev": 3.939, "r2scan_gap_at_one_k_point_ev": 0.676}, "mean_of_all_stacks": {"electron_barrier_ev": 1.043, "hole_barrier_ev": 3.718, "percent_with_a_gap": 100.0}, "partly_crystallised": false, "strongest_bragg_peak_of_the_cations": 0.37, "mean_atom_of_the_channel_faces": {"bonds_to_insulator_anions": 2.062, "bonds_to_insulator_cations": 0.0, "bonds_along_the_face": 0.0, "share_with_under_four_bonds": 0.0}, "largest_force_left_ev_angstrom": 0.952, "quench_ps": 13.8, "structure_from_learned_potential": {"lattice_angstrom": [[10.88, 0.0, 0.0], [0.0, 10.88, 0.0], [0.0, 0.0, 30.356]], "sites_fractional": [["Si", 0.0119, 0.9786, 0.4511], ["Si", 0.2799, 0.2914, 0.4489], ["Si", 0.9569, 0.4529, 0.4551], ["Si", 0.2541, 0.7557, 0.4621], ["Si", 0.5399, 0.0642, 0.4554], ["Si", 0.7545, 0.2499, 0.4402], ["Si", 0.5019, 0.4989, 0.4496], ["Si", 0.7164, 0.7129, 0.4454], ["Si", 0.1169, 0.375, 0.407], ["Si", 0.3788, 0.1323, 0.4059], ["Si", 0.1287, 0.8566, 0.4047], ["Si", 0.374, 0.6334, 0.4088], ["Si", 0.6212, 0.3765, 0.4007], ["Si", 0.8863, 0.1131, 0.4044], ["Si", 0.6236, 0.8869, 0.4106], ["Si", 0.8724, 0.6116, 0.4059], ["Si", 0.0027, 0.2469, 0.3594], ["Si", 0.2508, 0.9966, 0.3616], ["Si", 0.9969, 0.7415, 0.3601], ["Si", 0.2466, 0.5055, 0.3622], ["Si", 0.4981, 0.25, 0.3573], ["Si", 0.7505, 0.9977, 0.3603], ["Si", 0.4986, 0.7572, 0.3622], ["Si", 0.7491, 0.4987, 0.3574], ["Si", 0.125, 0.125, 0.3136], ["Si", 0.375, 0.375, 0.3136], ["Si", 0.125, 0.625, 0.3136], ["Si", 0.375, 0.875, 0.3136], ["Si", 0.625, 0.125, 0.3136], ["Si", 0.875, 0.375, 0.3136], ["Si", 0.625, 0.625, 0.3136], ["Si", 0.875, 0.875, 0.3136], ["Si", 0.0, 0.0, 0.2688], ["Si", 0.25, 0.25, 0.2688], ["Si", 0.0, 0.5, 0.2688], ["Si", 0.25, 0.75, 0.2688], ["Si", 0.5, 0.0, 0.2688], ["Si", 0.75, 0.25, 0.2688], ["Si", 0.5, 0.5, 0.2688], ["Si", 0.75, 0.75, 0.2688], ["Si", 0.125, 0.375, 0.224], ["Si", 0.375, 0.125, 0.224], ["Si", 0.125, 0.875, 0.224], ["Si", 0.375, 0.625, 0.224], ["Si", 0.625, 0.375, 0.224], ["Si", 0.875, 0.125, 0.224], ["Si", 0.625, 0.875, 0.224], ["Si", 0.875, 0.625, 0.224], ["Si", 0.0, 0.25, 0.1792], ["Si", 0.25, 0.0, 0.1792], ["Si", 0.0, 0.75, 0.1792], ["Si", 0.25, 0.5, 0.1792], ["Si", 0.5, 0.25, 0.1792], ["Si", 0.75, 0.0, 0.1792], ["Si", 0.5, 0.75, 0.1792], ["Si", 0.75, 0.5, 0.1792], ["Si", 0.125, 0.125, 0.1344], ["Si", 0.375, 0.375, 0.1344], ["Si", 0.125, 0.625, 0.1344], ["Si", 0.375, 0.875, 0.1344], ["Si", 0.625, 0.125, 0.1344], ["Si", 0.875, 0.375, 0.1344], ["Si", 0.625, 0.625, 0.1344], ["Si", 0.875, 0.875, 0.1344], ["Si", 0.9966, 0.0042, 0.0936], ["Si", 0.2535, 0.2491, 0.0912], ["Si", 0.9999, 0.5027, 0.0892], ["Si", 0.2517, 0.7493, 0.0897], ["Si", 0.501, 0.0, 0.0876], ["Si", 0.7465, 0.2519, 0.0905], ["Si", 0.4938, 0.504, 0.0892], ["Si", 0.7517, 0.751, 0.0863], ["Si", 0.132, 0.378, 0.0483], ["Si", 0.3754, 0.1288, 0.0444], ["Si", 0.1269, 0.8856, 0.0519], ["Si", 0.3705, 0.6294, 0.0411], ["Si", 0.6185, 0.3735, 0.0467], ["Si", 0.876, 0.128, 0.049], ["Si", 0.6247, 0.8815, 0.0398], ["Si", 0.8863, 0.6257, 0.0404], ["Si", 0.0241, 0.2332, 0.0087], ["Si", 0.2237, 0.0249, 0.0046], ["Si", 0.9978, 0.7898, 0.0028], ["Si", 0.2624, 0.4805, 0.9984], ["Si", 0.4735, 0.2758, 0.9998], ["Si", 0.7816, 0.9906, 0.0008], ["Si", 0.5229, 0.7265, 0.9971], ["Si", 0.7274, 0.5131, 0.0042], ["O", 0.657, 0.1572, 0.4678], ["O", 0.2287, 0.5265, 0.7603], ["O", 0.9356, 0.2758, 0.6581], ["Ta", 0.1206, 0.5423, 0.8949], ["O", 0.143, 0.9898, 0.8761], ["O", 0.3722, 0.1313, 0.8551], ["O", 0.3846, 0.3927, 0.4554], ["Hf", 0.9102, 0.2947, 0.8285], ["O", 0.325, 0.0286, 0.7811], ["Ta", 0.278, 0.0534, 0.5051], ["O", 0.1248, 0.2455, 0.7145], ["O", 0.8793, 0.8779, 0.9947], ["Hf", 0.2742, 0.8953, 0.7344], ["Hf", 0.1927, 0.0887, 0.8219], ["O", 0.197, 0.5173, 0.9498], ["O", 0.7766, 0.473, 0.6264], ["O", 0.4673, 0.6292, 0.8448], ["Hf", 0.7642, 0.0174, 0.8899], ["O", 0.7114, 0.614, 0.7794], ["Ta", 0.9272, 0.0062, 0.7764], ["O", 0.9811, 0.0571, 0.6219], ["O", 0.2394, 0.5268, 0.8502], ["O", 0.7467, 0.2031, 0.594], ["Hf", 0.495, 0.0373, 0.8107], ["O", 0.5159, 0.2209, 0.9524], ["Ta", 0.2122, 0.6044, 0.6674], ["O", 0.9467, 0.6998, 0.7433], ["O", 0.8449, 0.988, 0.8285], ["O", 0.7568, 0.757, 0.585], ["O", 0.2205, 0.2576, 0.63], ["O", 0.8274, 0.9803, 0.5526], ["Ta", 0.3266, 0.6158, 0.8037], ["O", 0.0156, 0.1475, 0.8106], ["Hf", 0.7086, 0.2425, 0.7358], ["O", 0.5242, 0.8715, 0.8272], ["O", 0.3708, 0.3815, 0.9863], ["O", 0.6778, 0.6642, 0.8747], ["O", 0.0795, 0.4993, 0.6836], ["O", 0.4916, 0.7334, 0.945], ["O", 0.6146, 0.1108, 0.8596], ["O", 0.2505, 0.2454, 0.5008], ["O", 0.5252, 0.4872, 0.5064], ["O", 0.5423, 0.3826, 0.8628], ["O", 0.6835, 0.1059, 0.6801], ["O", 0.7759, 0.2351, 0.7946], ["O", 0.0965, 0.9566, 0.7772], ["Ta", 0.9124, 0.4439, 0.6634], ["Hf", 0.6974, 0.6428, 0.6304], ["O", 0.2237, 0.2718, 0.8045], ["O", 0.7664, 0.0581, 0.9538], ["O", 0.8488, 0.3473, 0.4665], ["O", 0.0162, 0.4968, 0.5008], ["O", 0.5058, 0.3227, 0.5884], ["Hf", 0.6271, 0.9537, 0.7109], ["O", 0.3474, 0.318, 0.7205], ["O", 0.9661, 0.3103, 0.968], ["O", 0.1211, 0.1294, 0.9902], ["O", 0.602, 0.3814, 0.7636], ["O", 0.6317, 0.6255, 0.9994], ["O", 0.2947, 0.8815, 0.4888], ["O", 0.0067, 0.2104, 0.5467], ["Hf", 0.017, 0.1153, 0.6823], ["Ta", 0.8494, 0.6913, 0.88], ["O", 0.4446, 0.1365, 0.6549], ["O", 0.6077, 0.6148, 0.4489], ["Ta", 0.8754, 0.7935, 0.7], ["O", 0.3462, 0.8245, 0.8879], ["O", 0.4532, 0.9022, 0.7201], ["O", 0.5982, 0.332, 0.6838], ["O", 0.5381, 0.587, 0.5973], ["Hf", 0.1152, 0.5795, 0.5486], ["O", 0.8026, 0.4567, 0.8376], ["O", 0.7048, 0.8128, 0.6752], ["O", 0.6043, 0.5816, 0.6892], ["O", 0.1972, 0.6426, 0.6102], ["O", 0.9819, 0.9276, 0.6964], ["O", 0.7584, 0.7291, 0.4971], ["O", 0.2901, 0.4515, 0.5571], ["O", 0.1233, 0.7125, 0.8843], ["O", 0.7878, 0.9051, 0.7467], ["O", 0.2131, 0.7536, 0.6975], ["Hf", 0.877, 0.5579, 0.7772], ["O", 0.9322, 0.6716, 0.8282], ["O", 0.2124, 0.0439, 0.6924], ["O", 0.8807, 0.6538, 0.6614], ["O", 0.6002, 0.0931, 0.7594], ["O", 0.4612, 0.5516, 0.7689], ["Ta", 0.4623, 0.4697, 0.5616], ["O", 0.2858, 0.7708, 0.7871], ["Ta", 0.8893, 0.122, 0.5766], ["Ta", 0.1699, 0.3623, 0.758], ["O", 0.4588, 0.0602, 0.5012], ["O", 0.6246, 0.9025, 0.9037], ["O", 0.3633, 0.5252, 0.6778], ["O", 0.8922, 0.1317, 0.7322], ["O", 0.0848, 0.7929, 0.9593], ["Ta", 0.2987, 0.1955, 0.6782], ["O", 0.8622, 0.8495, 0.899], ["O", 0.2126, 0.6622, 0.5005], ["O", 0.2406, 0.0876, 0.5619], ["O", 0.9414, 0.8916, 0.4865], ["O", 0.0315, 0.3935, 0.8787], ["Ta", 0.1926, 0.861, 0.912], ["O", 0.9367, 0.5747, 0.9169], ["O", 0.8387, 0.4319, 0.7194], ["O", 0.8398, 0.2244, 0.8866], ["O", 0.2662, 0.9555, 0.9596], ["O", 0.9933, 0.717, 0.556], ["O", 0.0685, 0.4282, 0.5863], ["Hf", 0.6107, 0.5082, 0.8192], ["Ta", 0.5049, 0.4676, 0.7128], ["Hf", 0.5998, 0.2207, 0.6322], ["O", 0.7418, 0.449, 0.9561], ["Hf", 0.8745, 0.3796, 0.9207], ["O", 0.013, 0.4072, 0.7833], ["Ta", 0.86, 0.8082, 0.5369], ["Hf", 0.5012, 0.228, 0.8879], ["O", 0.1188, 0.0557, 0.4772], ["Ta", 0.522, 0.7782, 0.8837], ["Hf", 0.1694, 0.2879, 0.5649]]}, "structure_after_r2scan": {"lattice_angstrom": [[10.88, 0.0, 0.0], [0.0, 10.88, 0.0], [0.0, 0.0, 30.356]], "sites_fractional": [["Si", 0.0099, 0.9871, 0.4486], ["Si", 0.2854, 0.2869, 0.4428], ["Si", 0.9586, 0.4469, 0.4544], ["Si", 0.244, 0.7498, 0.4572], ["Si", 0.5435, 0.0572, 0.4494], ["Si", 0.7546, 0.2491, 0.4371], ["Si", 0.503, 0.5025, 0.447], ["Si", 0.7159, 0.7177, 0.446], ["Si", 0.1172, 0.3732, 0.4058], ["Si", 0.3804, 0.1256, 0.4021], ["Si", 0.1199, 0.8554, 0.4039], ["Si", 0.3734, 0.6351, 0.408], ["Si", 0.6236, 0.3787, 0.3998], ["Si", 0.8863, 0.1151, 0.4023], ["Si", 0.6252, 0.8832, 0.4076], ["Si", 0.8726, 0.612, 0.4082], ["Si", 0.0026, 0.2478, 0.358], ["Si", 0.2475, 0.9928, 0.3603], ["Si", 0.993, 0.7385, 0.3593], ["Si", 0.2471, 0.506, 0.3616], ["Si", 0.5007, 0.2523, 0.3564], ["Si", 0.7514, 0.9977, 0.3589], ["Si", 0.4982, 0.7564, 0.3607], ["Si", 0.7516, 0.5007, 0.3574], ["Si", 0.125, 0.125, 0.3136], ["Si", 0.375, 0.375, 0.3136], ["Si", 0.125, 0.625, 0.3136], ["Si", 0.375, 0.875, 0.3136], ["Si", 0.625, 0.125, 0.3136], ["Si", 0.875, 0.375, 0.3136], ["Si", 0.625, 0.625, 0.3136], ["Si", 0.875, 0.875, 0.3136], ["Si", 0.0, 0.0, 0.2688], ["Si", 0.25, 0.25, 0.2688], ["Si", 0.0, 0.5, 0.2688], ["Si", 0.25, 0.75, 0.2688], ["Si", 0.5, 0.0, 0.2688], ["Si", 0.75, 0.25, 0.2688], ["Si", 0.5, 0.5, 0.2688], ["Si", 0.75, 0.75, 0.2688], ["Si", 0.125, 0.375, 0.224], ["Si", 0.375, 0.125, 0.224], ["Si", 0.125, 0.875, 0.224], ["Si", 0.375, 0.625, 0.224], ["Si", 0.625, 0.375, 0.224], ["Si", 0.875, 0.125, 0.224], ["Si", 0.625, 0.875, 0.224], ["Si", 0.875, 0.625, 0.224], ["Si", 0.0, 0.25, 0.1792], ["Si", 0.25, 0.0, 0.1792], ["Si", 0.0, 0.75, 0.1792], ["Si", 0.25, 0.5, 0.1792], ["Si", 0.5, 0.25, 0.1792], ["Si", 0.75, 0.0, 0.1792], ["Si", 0.5, 0.75, 0.1792], ["Si", 0.75, 0.5, 0.1792], ["Si", 0.125, 0.125, 0.1344], ["Si", 0.375, 0.375, 0.1344], ["Si", 0.125, 0.625, 0.1344], ["Si", 0.375, 0.875, 0.1344], ["Si", 0.625, 0.125, 0.1344], ["Si", 0.875, 0.375, 0.1344], ["Si", 0.625, 0.625, 0.1344], ["Si", 0.875, 0.875, 0.1344], ["Si", 0.9985, 0.0022, 0.0925], ["Si", 0.255, 0.2471, 0.09], ["Si", 0.0004, 0.5014, 0.0888], ["Si", 0.252, 0.7483, 0.0889], ["Si", 0.5012, 0.9993, 0.0868], ["Si", 0.7461, 0.251, 0.0895], ["Si", 0.4924, 0.5024, 0.0888], ["Si", 0.7518, 0.7494, 0.0861], ["Si", 0.1305, 0.3751, 0.0471], ["Si", 0.3745, 0.124, 0.0413], ["Si", 0.1259, 0.8807, 0.0494], ["Si", 0.3687, 0.6259, 0.0392], ["Si", 0.6126, 0.37, 0.0455], ["Si", 0.8749, 0.1245, 0.0474], ["Si", 0.6243, 0.8774, 0.0388], ["Si", 0.8843, 0.6229, 0.0396], ["Si", 0.0279, 0.2249, 0.0081], ["Si", 0.223, 0.0167, 0.001], ["Si", 0.9948, 0.785, 0.0006], ["Si", 0.2584, 0.477, 0.9961], ["Si", 0.468, 0.2745, 0.9964], ["Si", 0.781, 0.9851, 0.9995], ["Si", 0.5231, 0.7217, 0.9955], ["Si", 0.7233, 0.5103, 0.0047], ["O", 0.6557, 0.1539, 0.4624], ["O", 0.2209, 0.5037, 0.7558], ["O", 0.8823, 0.2748, 0.6378], ["Ta", 0.1058, 0.538, 0.8929], ["O", 0.1455, 0.9692, 0.8667], ["O", 0.3531, 0.1333, 0.8465], ["O", 0.3881, 0.39, 0.4465], ["Hf", 0.8983, 0.2921, 0.8285], ["O", 0.3145, 0.9994, 0.7774], ["Ta", 0.2859, 0.0439, 0.4975], ["O", 0.1313, 0.2278, 0.7], ["O", 0.8803, 0.8759, 0.9886], ["Hf", 0.2953, 0.8713, 0.7276], ["Hf", 0.1819, 0.0811, 0.814], ["O", 0.1884, 0.5128, 0.9467], ["O", 0.7516, 0.4796, 0.6126], ["O", 0.4667, 0.6163, 0.8372], ["Hf", 0.7468, 0.0088, 0.8892], ["O", 0.6907, 0.6038, 0.7696], ["Ta", 0.8885, 0.0405, 0.7772], ["O", 0.0228, 0.0867, 0.6267], ["O", 0.2259, 0.5206, 0.8476], ["O", 0.7257, 0.1778, 0.581], ["Hf", 0.4857, 0.0276, 0.8078], ["O", 0.5074, 0.2212, 0.9478], ["Ta", 0.2032, 0.5845, 0.6654], ["O", 0.9386, 0.6843, 0.7394], ["O", 0.8035, 0.9787, 0.8243], ["O", 0.749, 0.7618, 0.5824], ["O", 0.239, 0.2652, 0.6196], ["O", 0.871, 0.9854, 0.5685], ["Ta", 0.32, 0.5936, 0.8002], ["O", 0.9991, 0.1369, 0.8198], ["Hf", 0.7291, 0.2479, 0.7199], ["O", 0.5043, 0.8626, 0.8271], ["O", 0.3644, 0.3784, 0.9811], ["O", 0.6766, 0.665, 0.8753], ["O", 0.0743, 0.4745, 0.6858], ["O", 0.484, 0.729, 0.9432], ["O", 0.5945, 0.1042, 0.8578], ["O", 0.2651, 0.241, 0.4956], ["O", 0.499, 0.4892, 0.5045], ["O", 0.524, 0.3689, 0.8536], ["O", 0.6763, 0.1043, 0.6734], ["O", 0.7955, 0.2, 0.7832], ["O", 0.0609, 0.9929, 0.7611], ["Ta", 0.9003, 0.4466, 0.6424], ["Hf", 0.6767, 0.6445, 0.6244], ["O", 0.1967, 0.2532, 0.7856], ["O", 0.7563, 0.052, 0.9523], ["O", 0.8484, 0.344, 0.4643], ["O", 0.0168, 0.4787, 0.5024], ["O", 0.4937, 0.33, 0.5831], ["Hf", 0.6315, 0.9515, 0.7062], ["O", 0.3753, 0.2891, 0.7054], ["O", 0.9747, 0.2979, 0.9651], ["O", 0.1218, 0.1224, 0.987], ["O", 0.6043, 0.3588, 0.7541], ["O", 0.6364, 0.6254, 0.9915], ["O", 0.2927, 0.8737, 0.4847], ["O", 0.0055, 0.2274, 0.5496], ["Hf", 0.0424, 0.0557, 0.6884], ["Ta", 0.8481, 0.6904, 0.8784], ["O", 0.441, 0.115, 0.6392], ["O", 0.6138, 0.6135, 0.4534], ["Ta", 0.8678, 0.7768, 0.6953], ["O", 0.3287, 0.7857, 0.8855], ["O", 0.464, 0.8774, 0.7116], ["O", 0.6041, 0.3264, 0.672], ["O", 0.5134, 0.599, 0.5922], ["Hf", 0.1037, 0.5818, 0.5465], ["O", 0.7764, 0.4316, 0.8215], ["O", 0.6982, 0.8023, 0.6712], ["O", 0.5873, 0.5689, 0.6823], ["O", 0.1944, 0.6288, 0.6082], ["O", 0.9884, 0.8794, 0.6759], ["O", 0.7552, 0.7641, 0.4952], ["O", 0.2616, 0.4439, 0.5537], ["O", 0.0892, 0.7041, 0.8791], ["O", 0.7973, 0.9088, 0.738], ["O", 0.2151, 0.7339, 0.6941], ["Hf", 0.8547, 0.5413, 0.7672], ["O", 0.9012, 0.6465, 0.8239], ["O", 0.2346, 0.0172, 0.6874], ["O", 0.8635, 0.6336, 0.6578], ["O", 0.5933, 0.0685, 0.7566], ["O", 0.4466, 0.5165, 0.7633], ["Ta", 0.4375, 0.4757, 0.5595], ["O", 0.2844, 0.7466, 0.7809], ["Ta", 0.8988, 0.1476, 0.588], ["Ta", 0.1325, 0.3589, 0.7438], ["O", 0.4637, 0.0497, 0.4957], ["O", 0.6103, 0.8938, 0.9007], ["O", 0.3534, 0.5048, 0.6723], ["O", 0.8897, 0.125, 0.7171], ["O", 0.0798, 0.7779, 0.956], ["Ta", 0.3017, 0.1798, 0.667], ["O", 0.8598, 0.8543, 0.8934], ["O", 0.1979, 0.6611, 0.4972], ["O", 0.243, 0.0827, 0.5551], ["O", 0.9395, 0.9186, 0.4887], ["O", 0.0134, 0.3912, 0.8734], ["Ta", 0.1841, 0.8491, 0.9082], ["O", 0.9226, 0.5626, 0.9152], ["O", 0.8289, 0.4105, 0.7112], ["O", 0.8183, 0.2279, 0.8842], ["O", 0.2565, 0.9507, 0.9532], ["O", 0.9889, 0.7235, 0.5514], ["O", 0.0115, 0.4677, 0.5969], ["Hf", 0.5969, 0.4861, 0.8082], ["Ta", 0.4995, 0.4435, 0.7053], ["Hf", 0.5908, 0.2115, 0.621], ["O", 0.7389, 0.4346, 0.9584], ["Hf", 0.8694, 0.3684, 0.9235], ["O", 0.9912, 0.3928, 0.777], ["Ta", 0.8607, 0.8284, 0.5386], ["Hf", 0.4802, 0.2232, 0.8838], ["O", 0.1287, 0.0631, 0.4692], ["Ta", 0.5152, 0.7618, 0.8817], ["Hf", 0.1838, 0.2619, 0.5562]]}, "definitions": "The barrier for holes is the channel's valence edge less the insulator's, and that for electrons is the insulator's conduction edge less the channel's. By our own rule, the glass's valence edge passes over one filled level for every 20 anions, which in oxides usually puts it 0.2 to 0.7 eV under the highest, and with nitrogen can put it further. Its conduction edge passes over up to as many empty levels that are spread over fewer than ten atoms.", "run_times": ["r²SCAN and HSE06 on the channel's crystal in our DFT code (8 atoms): 26 s on 16 vCPUs (Intel Xeon).", "melt, quench and vibrations of the glass with PET-MAD, 6 runs (104 atoms): 1,534 to 1,599 s each on 4 vCPUs (AMD EPYC).", "r²SCAN relaxation of the glass in our DFT code, 6 runs (104 atoms): 231 to 659 s each on 16 vCPUs (AMD EPYC, Intel Xeon).", "levels of the glass in our DFT code, once with HSE06 and twice with dielectric-dependent PBE0, 6 runs (104 atoms): 315 to 992 s each on 16 vCPUs (AMD EPYC, Intel Xeon).", "melt and quench of the insulator on the channel with PET-MAD, 10 runs (208 atoms): 1,028 to 1,961 s each on 16 vCPUs (AMD EPYC, Intel Xeon).", "r²SCAN relaxation of the stack in our DFT code, 10 runs (208 atoms): 125 to 600 s each on 16 vCPUs (AMD EPYC, Intel Xeon)."]}